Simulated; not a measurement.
{"material": "amorphous La₀.₉Nb₀.₁O₁.₆ on GaN", "family": "amorphous insulators on GaN and silicon carbide", "design": {"channel": "GaN", "host": "La", "guest": "Nb", "share": 0.1, "nitrogen": 0}, "what": "one periodic stack of amorphous La₀.₉Nb₀.₁O₁.₆ and GaN(0001), with two interfaces", "formula": "Ga120La34Nb4H18N120O70", "method": "Quenched from the melt with the learned potential PET-MAD, and partly relaxed in r²SCAN with the channel's inner planes held. The barriers use this stack's line-up, HSE06 edges for the channel, and dielectric-dependent PBE0 edges for the vibrating glass. The channel is two mirrored halves, whose backs are capped with hydrogen and face each other across a gap.", "check_against_measurements": {"summary": "Barriers for holes were compared with 18 photoemission values from three groups, mostly of simple oxides on GaN. A change of insulator within one group's values was 0.63 eV off, against 1.03 eV for predicting no change, but among the metal oxides alone it was hardly better than predicting no change. Barriers for electrons failed the same check (1.6 eV off, no better than no change), and oxynitrides, the interface's own dipole and the other properties are unchecked.", "properties": {"barrier for holes": {"bar": "missed, with an error in a change of 0.63 eV, where 0.5 was allowed and predicting no change gives 1.03", "least_change_taken_as_resolved": "0.65 eV"}}, "failed": {"barrier for electrons": "an error in a change of 1.63 eV, against a bar of 0.50 and 1.60 for predicting no change"}}, "known_limit": "Against 12 measured cases on GaN and SiC, ten of this method's conduction edges were within about 0.8 eV, as often high as low. MgO's was about 3 eV too low, and that of an oxide of Al and Ti 1.5 eV too high. So a change in the barrier for electrons between insulators was no better than predicting none.", "caveats": ["By our own rule, a cell is partly crystallised if its cations' strongest Bragg peak is over half a perfect crystal's. Glassy ones have 0.15 to 0.4 of it, and some lie between.", "The hybrid's gaps of these glasses can miss those of real films by about 2 eV either way. Silica's is 9.9 eV against a measured 8.9 (Afanas'ev and Stesmans, 2000), and MgO's barriers on GaN are 2.3 eV for holes and 0.1 for electrons, against a measured 1.2 and 2.8 (Supardan and colleagues, 2019)."], "against_photoemission": "This very pair wasn't compared. In the check's La₂O₃ on GaN, the barrier for holes is 0.97 eV below one group's measured value. This design may miss by another amount.", "quench_ps": 13.8, "partly_crystallised": false, "strongest_bragg_peak_of_the_cations": 0.416, "barriers_ev": {"electrons": 1.645, "holes": 0.297}, "r2scan_gap_at_one_k_point_ev": 2.164, "largest_force_left_ev_angstrom": 0.12, "structure_from_learned_potential": {"lattice_angstrom": [[9.567, 5.524, 0.0], [-9.567, 5.524, 0.0], [0.0, 0.0, 48.039]], "sites_fractional": [["Ga", 0.9956, 0.4915, 0.5835], ["Ga", 0.1704, 0.8363, 0.5731], ["Ga", 0.9973, 0.9995, 0.5742], ["Ga", 0.168, 0.3347, 0.5829], ["Ga", 0.3326, 0.6701, 0.5859], ["Ga", 0.3229, 0.1584, 0.5875], ["Ga", 0.4979, 0.4943, 0.5857], ["Ga", 0.6587, 0.819, 0.5856], ["Ga", 0.5035, 0.0001, 0.5863], ["Ga", 0.6674, 0.3325, 0.5866], ["Ga", 0.8428, 0.6673, 0.5826], ["Ga", 0.8336, 0.1611, 0.5874], ["N", 0.163, 0.664, 0.5703], ["N", 0.3384, 0.0028, 0.5706], ["N", 0.1663, 0.1653, 0.5695], ["N", 0.3358, 0.5046, 0.5713], ["N", 0.4989, 0.8328, 0.5714], ["N", 0.4938, 0.3239, 0.5728], ["N", 0.6694, 0.6593, 0.5712], ["N", 0.8258, 0.9918, 0.5715], ["N", 0.6704, 0.1666, 0.5725], ["N", 0.832, 0.4957, 0.5704], ["N", 0.0024, 0.8357, 0.5676], ["N", 0.997, 0.3262, 0.5708], ["Ga", 0.1666, 0.6629, 0.5289], ["Ga", 0.3384, 0.0047, 0.5292], ["Ga", 0.1699, 0.1693, 0.5287], ["Ga", 0.3349, 0.5015, 0.5305], ["Ga", 0.4994, 0.8334, 0.5307], ["Ga", 0.5001, 0.3327, 0.5314], ["Ga", 0.6661, 0.6653, 0.5304], ["Ga", 0.8287, 0.9994, 0.5295], ["Ga", 0.6677, 0.1675, 0.5313], ["Ga", 0.8323, 0.4981, 0.53], ["Ga", 0.998, 0.8317, 0.5267], ["Ga", 0.9988, 0.3314, 0.5302], ["N", 0.0, 0.5, 0.5167], ["N", 0.1667, 0.8333, 0.5167], ["N", 0.0, 0.0, 0.5167], ["N", 0.1667, 0.3333, 0.5167], ["N", 0.3333, 0.6667, 0.5167], ["N", 0.3333, 0.1667, 0.5167], ["N", 0.5, 0.5, 0.5167], ["N", 0.6667, 0.8333, 0.5167], ["N", 0.5, 0.0, 0.5167], ["N", 0.6667, 0.3333, 0.5167], ["N", 0.8333, 0.6667, 0.5167], ["N", 0.8333, 0.1667, 0.5167], ["Ga", 0.0, 0.5, 0.4759], ["Ga", 0.1667, 0.8333, 0.4759], ["Ga", 0.0, 0.0, 0.4759], ["Ga", 0.1667, 0.3333, 0.4759], ["Ga", 0.3333, 0.6667, 0.4759], ["Ga", 0.3333, 0.1667, 0.4759], ["Ga", 0.5, 0.5, 0.4759], ["Ga", 0.6667, 0.8333, 0.4759], ["Ga", 0.5, 0.0, 0.4759], ["Ga", 0.6667, 0.3333, 0.4759], ["Ga", 0.8333, 0.6667, 0.4759], ["Ga", 0.8333, 0.1667, 0.4759], ["N", 0.1667, 0.6667, 0.4626], ["N", 0.3333, 1.0, 0.4626], ["N", 0.1667, 0.1667, 0.4626], ["N", 0.3333, 0.5, 0.4626], ["N", 0.5, 0.8333, 0.4626], ["N", 0.5, 0.3333, 0.4626], ["N", 0.6667, 0.6667, 0.4626], ["N", 0.8333, 1.0, 0.4626], ["N", 0.6667, 0.1667, 0.4626], ["N", 0.8333, 0.5, 0.4626], ["N", 0.0, 0.8333, 0.4626], ["N", 1.0, 0.3333, 0.4626], ["Ga", 0.1667, 0.6667, 0.4219], ["Ga", 0.3333, 1.0, 0.4219], ["Ga", 0.1667, 0.1667, 0.4219], ["Ga", 0.3333, 0.5, 0.4219], ["Ga", 0.5, 0.8333, 0.4219], ["Ga", 0.5, 0.3333, 0.4219], ["Ga", 0.6667, 0.6667, 0.4219], ["Ga", 0.8333, 1.0, 0.4219], ["Ga", 0.6667, 0.1667, 0.4219], ["Ga", 0.8333, 0.5, 0.4219], ["Ga", 0.0, 0.8333, 0.4219], ["Ga", 1.0, 0.3333, 0.4219], ["N", 0.0, 0.5, 0.4085], ["N", 0.1667, 0.8333, 0.4085], ["N", 0.0, 0.0, 0.4085], ["N", 0.1667, 0.3333, 0.4085], ["N", 0.3333, 0.6667, 0.4085], ["N", 0.3333, 0.1667, 0.4085], ["N", 0.5, 0.5, 0.4085], ["N", 0.6667, 0.8333, 0.4085], ["N", 0.5, 0.0, 0.4085], ["N", 0.6667, 0.3333, 0.4085], ["N", 0.8333, 0.6667, 0.4085], ["N", 0.8333, 0.1667, 0.4085], ["Ga", 0.0, 0.5, 0.3678], ["Ga", 0.1667, 0.8333, 0.3678], ["Ga", 0.0, 0.0, 0.3678], ["Ga", 0.1667, 0.3333, 0.3678], ["Ga", 0.3333, 0.6667, 0.3678], ["Ga", 0.3333, 0.1667, 0.3678], ["Ga", 0.5, 0.5, 0.3678], ["Ga", 0.6667, 0.8333, 0.3678], ["Ga", 0.5, 0.0, 0.3678], ["Ga", 0.6667, 0.3333, 0.3678], ["Ga", 0.8333, 0.6667, 0.3678], ["Ga", 0.8333, 0.1667, 0.3678], ["N", 0.1667, 0.6667, 0.3545], ["N", 0.3333, 1.0, 0.3545], ["N", 0.1667, 0.1667, 0.3545], ["N", 0.3333, 0.5, 0.3545], ["N", 0.5, 0.8333, 0.3545], ["N", 0.5, 0.3333, 0.3545], ["N", 0.6667, 0.6667, 0.3545], ["N", 0.8333, 1.0, 0.3545], ["N", 0.6667, 0.1667, 0.3545], ["N", 0.8333, 0.5, 0.3545], ["N", 0.0, 0.8333, 0.3545], ["N", 1.0, 0.3333, 0.3545], ["H", 0.3333, 1.0, 0.3332], ["H", 0.1667, 0.1667, 0.3332], ["H", 0.3333, 0.5, 0.3332], ["H", 0.5, 0.8333, 0.3332], ["H", 0.6667, 0.6667, 0.3332], ["H", 0.6667, 0.1667, 0.3332], ["H", 0.8333, 0.5, 0.3332], ["H", 0.0, 0.8333, 0.3332], ["H", 1.0, 0.3333, 0.3332], ["Ga", 0.0049, 0.5046, 0.997], ["Ga", 0.1654, 0.8377, 0.0079], ["Ga", 0.9952, 0.9967, 0.9972], ["Ga", 0.1778, 0.3311, 0.0018], ["Ga", 0.3398, 0.669, 0.9994], ["Ga", 0.3313, 0.1836, 0.0033], ["Ga", 0.4857, 0.4862, 0.0019], ["Ga", 0.6632, 0.8407, 0.996], ["Ga", 0.4856, 0.9936, 0.0021], ["Ga", 0.6642, 0.3269, 0.0001], ["Ga", 0.8229, 0.6573, 0.9962], ["Ga", 0.8359, 0.1682, 0.9984], ["N", 0.1716, 0.6718, 0.0129], ["N", 0.3274, 0.011, 0.0151], ["N", 0.1544, 0.1571, 0.015], ["N", 0.3313, 0.503, 0.0149], ["N", 0.4998, 0.8345, 0.0138], ["N", 0.5053, 0.335, 0.0157], ["N", 0.6572, 0.6638, 0.0097], ["N", 0.8321, 0.9986, 0.012], ["N", 0.6634, 0.1597, 0.0128], ["N", 0.8337, 0.4971, 0.0116], ["N", 0.9909, 0.8269, 0.0117], ["N", 0.0076, 0.3374, 0.0111], ["Ga", 0.1673, 0.6648, 0.0544], ["Ga", 0.3346, 0.0027, 0.0558], ["Ga", 0.164, 0.1647, 0.0551], ["Ga", 0.3332, 0.5007, 0.0552], ["Ga", 0.501, 0.833, 0.054], ["Ga", 0.5018, 0.3341, 0.0556], ["Ga", 0.6657, 0.6673, 0.0526], ["Ga", 0.8328, 0.9998, 0.0529], ["Ga", 0.6671, 0.166, 0.0537], ["Ga", 0.8337, 0.5, 0.0529], ["Ga", 0.9961, 0.8328, 0.0541], ["Ga", 0.0006, 0.3338, 0.0531], ["N", 0.0, 0.5, 0.0674], ["N", 0.1667, 0.8333, 0.0674], ["N", 0.0, 0.0, 0.0674], ["N", 0.1667, 0.3333, 0.0674], ["N", 0.3333, 0.6667, 0.0674], ["N", 0.3333, 0.1667, 0.0674], ["N", 0.5, 0.5, 0.0674], ["N", 0.6667, 0.8333, 0.0674], ["N", 0.5, 0.0, 0.0674], ["N", 0.6667, 0.3333, 0.0674], ["N", 0.8333, 0.6667, 0.0674], ["N", 0.8333, 0.1667, 0.0674], ["Ga", 0.0, 0.5, 0.1081], ["Ga", 0.1667, 0.8333, 0.1081], ["Ga", 0.0, 0.0, 0.1081], ["Ga", 0.1667, 0.3333, 0.1081], ["Ga", 0.3333, 0.6667, 0.1081], ["Ga", 0.3333, 0.1667, 0.1081], ["Ga", 0.5, 0.5, 0.1081], ["Ga", 0.6667, 0.8333, 0.1081], ["Ga", 0.5, 0.0, 0.1081], ["Ga", 0.6667, 0.3333, 0.1081], ["Ga", 0.8333, 0.6667, 0.1081], ["Ga", 0.8333, 0.1667, 0.1081], ["N", 0.1667, 0.6667, 0.1215], ["N", 0.3333, 1.0, 0.1215], ["N", 0.1667, 0.1667, 0.1215], ["N", 0.3333, 0.5, 0.1215], ["N", 0.5, 0.8333, 0.1215], ["N", 0.5, 0.3333, 0.1215], ["N", 0.6667, 0.6667, 0.1215], ["N", 0.8333, 1.0, 0.1215], ["N", 0.6667, 0.1667, 0.1215], ["N", 0.8333, 0.5, 0.1215], ["N", 0.0, 0.8333, 0.1215], ["N", 1.0, 0.3333, 0.1215], ["Ga", 0.1667, 0.6667, 0.1622], ["Ga", 0.3333, 1.0, 0.1622], ["Ga", 0.1667, 0.1667, 0.1622], ["Ga", 0.3333, 0.5, 0.1622], ["Ga", 0.5, 0.8333, 0.1622], ["Ga", 0.5, 0.3333, 0.1622], ["Ga", 0.6667, 0.6667, 0.1622], ["Ga", 0.8333, 1.0, 0.1622], ["Ga", 0.6667, 0.1667, 0.1622], ["Ga", 0.8333, 0.5, 0.1622], ["Ga", 0.0, 0.8333, 0.1622], ["Ga", 1.0, 0.3333, 0.1622], ["N", 0.0, 0.5, 0.1755], ["N", 0.1667, 0.8333, 0.1755], ["N", 0.0, 0.0, 0.1755], ["N", 0.1667, 0.3333, 0.1755], ["N", 0.3333, 0.6667, 0.1755], ["N", 0.3333, 0.1667, 0.1755], ["N", 0.5, 0.5, 0.1755], ["N", 0.6667, 0.8333, 0.1755], ["N", 0.5, 0.0, 0.1755], ["N", 0.6667, 0.3333, 0.1755], ["N", 0.8333, 0.6667, 0.1755], ["N", 0.8333, 0.1667, 0.1755], ["Ga", 0.0, 0.5, 0.2163], ["Ga", 0.1667, 0.8333, 0.2163], ["Ga", 0.0, 0.0, 0.2163], ["Ga", 0.1667, 0.3333, 0.2163], ["Ga", 0.3333, 0.6667, 0.2163], ["Ga", 0.3333, 0.1667, 0.2163], ["Ga", 0.5, 0.5, 0.2163], ["Ga", 0.6667, 0.8333, 0.2163], ["Ga", 0.5, 0.0, 0.2163], ["Ga", 0.6667, 0.3333, 0.2163], ["Ga", 0.8333, 0.6667, 0.2163], ["Ga", 0.8333, 0.1667, 0.2163], ["N", 0.1667, 0.6667, 0.2296], ["N", 0.3333, 1.0, 0.2296], ["N", 0.1667, 0.1667, 0.2296], ["N", 0.3333, 0.5, 0.2296], ["N", 0.5, 0.8333, 0.2296], ["N", 0.5, 0.3333, 0.2296], ["N", 0.6667, 0.6667, 0.2296], ["N", 0.8333, 1.0, 0.2296], ["N", 0.6667, 0.1667, 0.2296], ["N", 0.8333, 0.5, 0.2296], ["N", 0.0, 0.8333, 0.2296], ["N", 1.0, 0.3333, 0.2296], ["H", 0.3333, 1.0, 0.2508], ["H", 0.1667, 0.1667, 0.2508], ["H", 0.3333, 0.5, 0.2508], ["H", 0.5, 0.8333, 0.2508], ["H", 0.6667, 0.6667, 0.2508], ["H", 0.6667, 0.1667, 0.2508], ["H", 0.8333, 0.5, 0.2508], ["H", 0.0, 0.8333, 0.2508], ["H", 1.0, 0.3333, 0.2508], ["O", 0.4193, 0.801, 0.6849], ["La", 0.3374, 0.7233, 0.865], ["La", 0.7441, 0.2204, 0.8647], ["O", 0.013, 0.0036, 0.9589], ["O", 0.621, 0.1616, 0.7796], ["O", 0.6287, 0.7797, 0.6223], ["O", 0.691, 0.4081, 0.7373], ["O", 0.1455, 0.2044, 0.737], ["La", 0.7516, 0.8759, 0.7653], ["La", 0.7139, 0.4427, 0.9266], ["O", 0.8378, 0.1346, 0.7634], ["O", 0.7838, 0.263, 0.9114], ["O", 0.5292, 0.9785, 0.8498], ["Nb", 0.8081, 0.2476, 0.7929], ["La", 0.3022, 0.2285, 0.9282], ["La", 0.5895, 0.0903, 0.9387], ["O", 0.1708, 0.7993, 0.8554], ["La", 0.7115, 0.5905, 0.6469], ["O", 0.995, 0.4071, 0.868], ["O", 0.7452, 0.6652, 0.6953], ["O", 0.08, 0.312, 0.6703], ["La", 0.1362, 0.3848, 0.7176], ["O", 0.2999, 0.2048, 0.7828], ["O", 0.193, 0.9761, 0.9148], ["La", 0.6964, 0.1936, 0.7266], ["O", 0.9451, 0.6413, 0.8004], ["O", 0.3341, 0.2524, 0.8655], ["O", 0.807, 0.6478, 0.9581], ["O", 0.6173, 0.6111, 0.7646], ["O", 0.3271, 0.3218, 0.9756], ["La", 0.488, 0.1895, 0.6519], ["O", 0.9873, 0.967, 0.7778], ["La", 0.8772, 0.3328, 0.6566], ["O", 0.1086, 0.2484, 0.9118], ["O", 0.6209, 0.8335, 0.8049], ["O", 0.563, 0.3916, 0.6775], ["Nb", 0.3619, 0.821, 0.7199], ["La", 0.7337, 0.8696, 0.8537], ["O", 0.8588, 0.7597, 0.8451], ["O", 0.4893, 0.1948, 0.9105], ["O", 0.8429, 0.1885, 0.9605], ["O", 0.8981, 0.1933, 0.8193], ["La", 0.6288, 0.9353, 0.653], ["La", 0.53, 0.6956, 0.9262], ["O", 0.9617, 0.6144, 0.9073], ["La", 0.4235, 0.5752, 0.7953], ["O", 0.8457, 0.138, 0.6257], ["La", 0.2486, 0.7631, 0.9387], ["La", 0.1339, 0.6285, 0.7793], ["O", 0.5076, 0.0135, 0.6243], ["O", 0.037, 0.5457, 0.96], ["O", 0.7722, 0.8287, 0.9064], ["Nb", 0.8803, 0.8738, 0.6975], ["La", 0.4542, 0.9426, 0.8025], ["O", 0.858, 0.0882, 0.8759], ["La", 0.7178, 0.4857, 0.7868], ["La", 0.1091, 0.7113, 0.6391], ["O", 0.3005, 0.6763, 0.6235], ["La", 0.9577, 0.8083, 0.9248], ["O", 0.2712, 0.1067, 0.6243], ["La", 0.3478, 0.0289, 0.8772], ["La", 0.5372, 0.486, 0.7174], ["O", 0.404, 0.9493, 0.9668], ["La", 0.0285, 0.4223, 0.9201], ["La", 0.0892, 0.256, 0.8608], ["O", 0.7817, 0.9447, 0.7149], ["O", 0.9613, 0.8104, 0.7278], ["O", 0.9445, 0.5875, 0.6701], ["O", 0.9139, 0.704, 0.6184], ["O", 0.664, 0.8777, 0.9581], ["O", 0.5226, 0.6784, 0.8699], ["O", 0.9086, 0.4066, 0.7709], ["O", 0.3548, 0.496, 0.6969], ["O", 0.6816, 0.3501, 0.6252], ["La", 0.0576, 0.1175, 0.6467], ["O", 0.6587, 0.1494, 0.6776], ["O", 0.4807, 0.8346, 0.7485], ["La", 0.1731, 0.0118, 0.7413], ["O", 0.0105, 0.4966, 0.6215], ["O", 0.3707, 0.9932, 0.7185], ["O", 0.1803, 0.3177, 0.6198], ["O", 0.5091, 0.472, 0.9173], ["Nb", 0.3333, 0.2341, 0.8211], ["La", 0.8777, 0.0598, 0.9277], ["O", 0.4358, 0.8896, 0.9074], ["O", 0.6155, 0.2917, 0.9634], ["O", 0.7151, 0.4353, 0.8755], ["O", 0.5149, 0.4113, 0.818], ["O", 0.1743, 0.6701, 0.726], ["O", 0.7689, 0.35, 0.8213], ["O", 0.2532, 0.6032, 0.9062], ["O", 0.2252, 0.4751, 0.7665], ["O", 0.9014, 0.3604, 0.7082], ["O", 0.3544, 0.0759, 0.8266], ["La", 0.3186, 0.5021, 0.6485], ["O", 0.3594, 0.6577, 0.9617], ["La", 0.937, 0.5897, 0.8574], ["La", 0.0862, 0.2181, 0.7834], ["La", 0.9097, 0.5775, 0.7166], ["O", 0.1229, 0.1117, 0.8278], ["O", 0.8414, 0.8939, 0.6598], ["O", 0.3125, 0.6952, 0.8124], ["O", 0.2255, 0.8721, 0.7785], ["La", 0.0709, 0.8825, 0.8152], ["La", 0.5359, 0.4727, 0.8683], ["O", 0.0721, 0.0124, 0.6899], ["O", 0.2585, 0.3779, 0.8222], ["O", 0.4933, 0.4815, 0.624]]}, "structure_after_r2scan": {"lattice_angstrom": [[9.567, 5.524, 0.0], [-9.567, 5.524, 0.0], [0.0, 0.0, 48.039]], "sites_fractional": [["Ga", 0.9979, 0.4938, 0.5836], ["Ga", 0.1716, 0.8377, 0.5737], ["Ga", 0.9989, 0.0006, 0.5753], ["Ga", 0.172, 0.3378, 0.5835], ["Ga", 0.3347, 0.6725, 0.5857], ["Ga", 0.3273, 0.161, 0.5885], ["Ga", 0.5017, 0.4964, 0.586], ["Ga", 0.6597, 0.8203, 0.5861], ["Ga", 0.507, 0.0018, 0.5872], ["Ga", 0.6696, 0.333, 0.5877], ["Ga", 0.8443, 0.6689, 0.583], ["Ga", 0.8381, 0.1645, 0.5878], ["N", 0.1647, 0.6658, 0.5699], ["N", 0.3405, 0.0039, 0.5711], ["N", 0.1686, 0.1663, 0.5702], ["N", 0.3395, 0.5071, 0.5712], ["N", 0.501, 0.8351, 0.5712], ["N", 0.4968, 0.3255, 0.5729], ["N", 0.6719, 0.6618, 0.5711], ["N", 0.8277, 0.9935, 0.5715], ["N", 0.6736, 0.1686, 0.5726], ["N", 0.8333, 0.497, 0.5706], ["N", 0.0038, 0.8371, 0.5676], ["N", 0.0009, 0.3291, 0.5708], ["Ga", 0.1667, 0.6633, 0.5291], ["Ga", 0.339, 0.0051, 0.5298], ["Ga", 0.17, 0.1693, 0.5294], ["Ga", 0.3355, 0.502, 0.5308], ["Ga", 0.4998, 0.834, 0.531], ["Ga", 0.5005, 0.3327, 0.5319], ["Ga", 0.6663, 0.6656, 0.5307], ["Ga", 0.8289, 0.9994, 0.53], ["Ga", 0.6682, 0.1679, 0.5318], ["Ga", 0.8321, 0.4981, 0.5304], ["Ga", 0.9981, 0.832, 0.5272], ["Ga", 0.9993, 0.3316, 0.5305], ["N", 0.0, 0.5, 0.5167], ["N", 0.1667, 0.8333, 0.5167], ["N", 0.0, 0.0, 0.5167], ["N", 0.1667, 0.3333, 0.5167], ["N", 0.3333, 0.6667, 0.5167], ["N", 0.3333, 0.1667, 0.5167], ["N", 0.5, 0.5, 0.5167], ["N", 0.6667, 0.8333, 0.5167], ["N", 0.5, 0.0, 0.5167], ["N", 0.6667, 0.3333, 0.5167], ["N", 0.8333, 0.6667, 0.5167], ["N", 0.8333, 0.1667, 0.5167], ["Ga", 0.0, 0.5, 0.4759], ["Ga", 0.1667, 0.8333, 0.4759], ["Ga", 0.0, 0.0, 0.4759], ["Ga", 0.1667, 0.3333, 0.4759], ["Ga", 0.3333, 0.6667, 0.4759], ["Ga", 0.3333, 0.1667, 0.4759], ["Ga", 0.5, 0.5, 0.4759], ["Ga", 0.6667, 0.8333, 0.4759], ["Ga", 0.5, 0.0, 0.4759], ["Ga", 0.6667, 0.3333, 0.4759], ["Ga", 0.8333, 0.6667, 0.4759], ["Ga", 0.8333, 0.1667, 0.4759], ["N", 0.1667, 0.6667, 0.4626], ["N", 0.3333, 1.0, 0.4626], ["N", 0.1667, 0.1667, 0.4626], ["N", 0.3333, 0.5, 0.4626], ["N", 0.5, 0.8333, 0.4626], ["N", 0.5, 0.3333, 0.4626], ["N", 0.6667, 0.6667, 0.4626], ["N", 0.8333, 1.0, 0.4626], ["N", 0.6667, 0.1667, 0.4626], ["N", 0.8333, 0.5, 0.4626], ["N", 0.0, 0.8333, 0.4626], ["N", 1.0, 0.3333, 0.4626], ["Ga", 0.1667, 0.6667, 0.4219], ["Ga", 0.3333, 1.0, 0.4219], ["Ga", 0.1667, 0.1667, 0.4219], ["Ga", 0.3333, 0.5, 0.4219], ["Ga", 0.5, 0.8333, 0.4219], ["Ga", 0.5, 0.3333, 0.4219], ["Ga", 0.6667, 0.6667, 0.4219], ["Ga", 0.8333, 1.0, 0.4219], ["Ga", 0.6667, 0.1667, 0.4219], ["Ga", 0.8333, 0.5, 0.4219], ["Ga", 0.0, 0.8333, 0.4219], ["Ga", 1.0, 0.3333, 0.4219], ["N", 0.0, 0.5, 0.4085], ["N", 0.1667, 0.8333, 0.4085], ["N", 0.0, 0.0, 0.4085], ["N", 0.1667, 0.3333, 0.4085], ["N", 0.3333, 0.6667, 0.4085], ["N", 0.3333, 0.1667, 0.4085], ["N", 0.5, 0.5, 0.4085], ["N", 0.6667, 0.8333, 0.4085], ["N", 0.5, 0.0, 0.4085], ["N", 0.6667, 0.3333, 0.4085], ["N", 0.8333, 0.6667, 0.4085], ["N", 0.8333, 0.1667, 0.4085], ["Ga", 0.0, 0.5, 0.3678], ["Ga", 0.1667, 0.8333, 0.3678], ["Ga", 0.0, 0.0, 0.3678], ["Ga", 0.1667, 0.3333, 0.3678], ["Ga", 0.3333, 0.6667, 0.3678], ["Ga", 0.3333, 0.1667, 0.3678], ["Ga", 0.5, 0.5, 0.3678], ["Ga", 0.6667, 0.8333, 0.3678], ["Ga", 0.5, 0.0, 0.3678], ["Ga", 0.6667, 0.3333, 0.3678], ["Ga", 0.8333, 0.6667, 0.3678], ["Ga", 0.8333, 0.1667, 0.3678], ["N", 0.1667, 0.6667, 0.3545], ["N", 0.3333, 1.0, 0.3545], ["N", 0.1667, 0.1667, 0.3545], ["N", 0.3333, 0.5, 0.3545], ["N", 0.5, 0.8333, 0.3545], ["N", 0.5, 0.3333, 0.3545], ["N", 0.6667, 0.6667, 0.3545], ["N", 0.8333, 1.0, 0.3545], ["N", 0.6667, 0.1667, 0.3545], ["N", 0.8333, 0.5, 0.3545], ["N", 0.0, 0.8333, 0.3545], ["N", 1.0, 0.3333, 0.3545], ["H", 0.3333, 1.0, 0.3332], ["H", 0.1667, 0.1667, 0.3332], ["H", 0.3333, 0.5, 0.3332], ["H", 0.5, 0.8333, 0.3332], ["H", 0.6667, 0.6667, 0.3332], ["H", 0.6667, 0.1667, 0.3332], ["H", 0.8333, 0.5, 0.3332], ["H", 0.0, 0.8333, 0.3332], ["H", 1.0, 0.3333, 0.3332], ["Ga", 0.9983, 0.4999, 0.997], ["Ga", 0.1643, 0.8363, 0.0074], ["Ga", 0.9975, 0.0003, 0.9976], ["Ga", 0.1779, 0.3333, 0.0021], ["Ga", 0.3335, 0.6683, 0.9971], ["Ga", 0.3319, 0.1828, 0.0024], ["Ga", 0.4847, 0.4842, 0.0008], ["Ga", 0.662, 0.8391, 0.9967], ["Ga", 0.4894, 0.9965, 0.001], ["Ga", 0.664, 0.3304, 1.0], ["Ga", 0.8296, 0.6649, 0.9962], ["Ga", 0.835, 0.1652, 0.9998], ["N", 0.1662, 0.6685, 0.0125], ["N", 0.3277, 0.0092, 0.0144], ["N", 0.1581, 0.1611, 0.0151], ["N", 0.3326, 0.5057, 0.0143], ["N", 0.4949, 0.8327, 0.0133], ["N", 0.5041, 0.3339, 0.0159], ["N", 0.6581, 0.6625, 0.0095], ["N", 0.8319, 0.9964, 0.0129], ["N", 0.664, 0.1628, 0.013], ["N", 0.8322, 0.5002, 0.0121], ["N", 0.9936, 0.8318, 0.0126], ["N", 0.0066, 0.3363, 0.012], ["Ga", 0.1669, 0.6643, 0.0538], ["Ga", 0.3345, 0.0028, 0.0551], ["Ga", 0.1646, 0.1652, 0.0549], ["Ga", 0.3337, 0.5016, 0.0545], ["Ga", 0.4998, 0.8325, 0.0533], ["Ga", 0.5016, 0.3341, 0.0553], ["Ga", 0.6655, 0.6666, 0.052], ["Ga", 0.8328, 0.9992, 0.0531], ["Ga", 0.6666, 0.1664, 0.0535], ["Ga", 0.8333, 0.5005, 0.0528], ["Ga", 0.9965, 0.8332, 0.054], ["Ga", 0.0007, 0.3339, 0.0532], ["N", 0.0, 0.5, 0.0674], ["N", 0.1667, 0.8333, 0.0674], ["N", 0.0, 0.0, 0.0674], ["N", 0.1667, 0.3333, 0.0674], ["N", 0.3333, 0.6667, 0.0674], ["N", 0.3333, 0.1667, 0.0674], ["N", 0.5, 0.5, 0.0674], ["N", 0.6667, 0.8333, 0.0674], ["N", 0.5, 0.0, 0.0674], ["N", 0.6667, 0.3333, 0.0674], ["N", 0.8333, 0.6667, 0.0674], ["N", 0.8333, 0.1667, 0.0674], ["Ga", 0.0, 0.5, 0.1081], ["Ga", 0.1667, 0.8333, 0.1081], ["Ga", 0.0, 0.0, 0.1081], ["Ga", 0.1667, 0.3333, 0.1081], ["Ga", 0.3333, 0.6667, 0.1081], ["Ga", 0.3333, 0.1667, 0.1081], ["Ga", 0.5, 0.5, 0.1081], ["Ga", 0.6667, 0.8333, 0.1081], ["Ga", 0.5, 0.0, 0.1081], ["Ga", 0.6667, 0.3333, 0.1081], ["Ga", 0.8333, 0.6667, 0.1081], ["Ga", 0.8333, 0.1667, 0.1081], ["N", 0.1667, 0.6667, 0.1215], ["N", 0.3333, 1.0, 0.1215], ["N", 0.1667, 0.1667, 0.1215], ["N", 0.3333, 0.5, 0.1215], ["N", 0.5, 0.8333, 0.1215], ["N", 0.5, 0.3333, 0.1215], ["N", 0.6667, 0.6667, 0.1215], ["N", 0.8333, 1.0, 0.1215], ["N", 0.6667, 0.1667, 0.1215], ["N", 0.8333, 0.5, 0.1215], ["N", 0.0, 0.8333, 0.1215], ["N", 1.0, 0.3333, 0.1215], ["Ga", 0.1667, 0.6667, 0.1622], ["Ga", 0.3333, 1.0, 0.1622], ["Ga", 0.1667, 0.1667, 0.1622], ["Ga", 0.3333, 0.5, 0.1622], ["Ga", 0.5, 0.8333, 0.1622], ["Ga", 0.5, 0.3333, 0.1622], ["Ga", 0.6667, 0.6667, 0.1622], ["Ga", 0.8333, 1.0, 0.1622], ["Ga", 0.6667, 0.1667, 0.1622], ["Ga", 0.8333, 0.5, 0.1622], ["Ga", 0.0, 0.8333, 0.1622], ["Ga", 1.0, 0.3333, 0.1622], ["N", 0.0, 0.5, 0.1755], ["N", 0.1667, 0.8333, 0.1755], ["N", 0.0, 0.0, 0.1755], ["N", 0.1667, 0.3333, 0.1755], ["N", 0.3333, 0.6667, 0.1755], ["N", 0.3333, 0.1667, 0.1755], ["N", 0.5, 0.5, 0.1755], ["N", 0.6667, 0.8333, 0.1755], ["N", 0.5, 0.0, 0.1755], ["N", 0.6667, 0.3333, 0.1755], ["N", 0.8333, 0.6667, 0.1755], ["N", 0.8333, 0.1667, 0.1755], ["Ga", 0.0, 0.5, 0.2163], ["Ga", 0.1667, 0.8333, 0.2163], ["Ga", 0.0, 0.0, 0.2163], ["Ga", 0.1667, 0.3333, 0.2163], ["Ga", 0.3333, 0.6667, 0.2163], ["Ga", 0.3333, 0.1667, 0.2163], ["Ga", 0.5, 0.5, 0.2163], ["Ga", 0.6667, 0.8333, 0.2163], ["Ga", 0.5, 0.0, 0.2163], ["Ga", 0.6667, 0.3333, 0.2163], ["Ga", 0.8333, 0.6667, 0.2163], ["Ga", 0.8333, 0.1667, 0.2163], ["N", 0.1667, 0.6667, 0.2296], ["N", 0.3333, 1.0, 0.2296], ["N", 0.1667, 0.1667, 0.2296], ["N", 0.3333, 0.5, 0.2296], ["N", 0.5, 0.8333, 0.2296], ["N", 0.5, 0.3333, 0.2296], ["N", 0.6667, 0.6667, 0.2296], ["N", 0.8333, 1.0, 0.2296], ["N", 0.6667, 0.1667, 0.2296], ["N", 0.8333, 0.5, 0.2296], ["N", 0.0, 0.8333, 0.2296], ["N", 1.0, 0.3333, 0.2296], ["H", 0.3333, 1.0, 0.2508], ["H", 0.1667, 0.1667, 0.2508], ["H", 0.3333, 0.5, 0.2508], ["H", 0.5, 0.8333, 0.2508], ["H", 0.6667, 0.6667, 0.2508], ["H", 0.6667, 0.1667, 0.2508], ["H", 0.8333, 0.5, 0.2508], ["H", 0.0, 0.8333, 0.2508], ["H", 1.0, 0.3333, 0.2508], ["O", 0.442, 0.8198, 0.6832], ["La", 0.4071, 0.7695, 0.8603], ["La", 0.8029, 0.2692, 0.8671], ["O", 0.0283, 0.0178, 0.96], ["O", 0.6737, 0.2066, 0.7795], ["O", 0.6262, 0.7833, 0.6226], ["O", 0.724, 0.4296, 0.7377], ["O", 0.1956, 0.2394, 0.7353], ["La", 0.8071, 0.9089, 0.7648], ["La", 0.7926, 0.4789, 0.9306], ["O", 0.8853, 0.1716, 0.7636], ["O", 0.8545, 0.2944, 0.914], ["O", 0.5766, 0.0173, 0.8476], ["Nb", 0.8633, 0.2912, 0.7931], ["La", 0.3671, 0.2719, 0.9269], ["La", 0.6278, 0.1204, 0.9384], ["O", 0.2377, 0.8436, 0.8541], ["La", 0.7191, 0.5772, 0.6482], ["O", 0.0553, 0.4537, 0.8698], ["O", 0.7626, 0.6748, 0.6946], ["O", 0.1055, 0.3296, 0.6709], ["La", 0.1709, 0.4149, 0.7177], ["O", 0.3724, 0.2789, 0.7821], ["O", 0.2478, 0.0179, 0.915], ["La", 0.7317, 0.2069, 0.7287], ["O", 0.993, 0.683, 0.8025], ["O", 0.3862, 0.2933, 0.8664], ["O", 0.8478, 0.6825, 0.9583], ["O", 0.6568, 0.6382, 0.763], ["O", 0.337, 0.3278, 0.9752], ["La", 0.4965, 0.181, 0.6561], ["O", 0.0416, 0.0097, 0.7775], ["La", 0.8966, 0.3425, 0.658], ["O", 0.1653, 0.2913, 0.9129], ["O", 0.6816, 0.8586, 0.8046], ["O", 0.5751, 0.3891, 0.6791], ["Nb", 0.3914, 0.8643, 0.7164], ["La", 0.7946, 0.9095, 0.8541], ["O", 0.9425, 0.8233, 0.8511], ["O", 0.5661, 0.241, 0.9049], ["O", 0.8421, 0.1762, 0.9626], ["O", 0.9689, 0.2512, 0.8184], ["La", 0.6529, 0.9483, 0.6536], ["La", 0.5628, 0.723, 0.9238], ["O", 0.0488, 0.6795, 0.9106], ["La", 0.4776, 0.6147, 0.7947], ["O", 0.861, 0.1481, 0.6255], ["La", 0.2912, 0.8172, 0.9314], ["La", 0.1813, 0.6701, 0.7787], ["O", 0.5177, 0.0186, 0.6249], ["O", 0.997, 0.5114, 0.9596], ["O", 0.8139, 0.8796, 0.9071], ["Nb", 0.8917, 0.8811, 0.6967], ["La", 0.4996, 0.9929, 0.7999], ["O", 0.9151, 0.1332, 0.8744], ["La", 0.7645, 0.5182, 0.7872], ["La", 0.1168, 0.7183, 0.6386], ["O", 0.3028, 0.6828, 0.6228], ["La", 0.9958, 0.853, 0.924], ["O", 0.2801, 0.1103, 0.6252], ["La", 0.4051, 0.073, 0.8743], ["La", 0.5561, 0.4933, 0.7199], ["O", 0.4298, 0.9804, 0.9649], ["La", 0.1135, 0.4792, 0.9214], ["La", 0.1478, 0.3028, 0.8605], ["O", 0.8016, 0.9615, 0.714], ["O", 0.9662, 0.8279, 0.7302], ["O", 0.9568, 0.593, 0.6703], ["O", 0.9175, 0.7077, 0.6183], ["O", 0.6534, 0.872, 0.96], ["O", 0.5842, 0.7128, 0.8693], ["O", 0.956, 0.4512, 0.7709], ["O", 0.3873, 0.5194, 0.6958], ["O", 0.6856, 0.3502, 0.626], ["La", 0.0799, 0.1329, 0.6479], ["O", 0.6829, 0.1585, 0.6783], ["O", 0.5282, 0.9196, 0.7438], ["La", 0.192, 0.03, 0.7381], ["O", 0.0143, 0.5008, 0.6211], ["O", 0.3814, 0.0242, 0.7085], ["O", 0.1971, 0.3301, 0.62], ["O", 0.5535, 0.5056, 0.9188], ["Nb", 0.3901, 0.2864, 0.8205], ["La", 0.9295, 0.1138, 0.9258], ["O", 0.4874, 0.9361, 0.9055], ["O", 0.6292, 0.3148, 0.9626], ["O", 0.7943, 0.4939, 0.88], ["O", 0.5767, 0.4597, 0.8202], ["O", 0.2083, 0.713, 0.726], ["O", 0.8139, 0.3822, 0.8221], ["O", 0.3255, 0.6511, 0.9023], ["O", 0.27, 0.5137, 0.7653], ["O", 0.9318, 0.3803, 0.7088], ["O", 0.4048, 0.1219, 0.8244], ["La", 0.3403, 0.5205, 0.6484], ["O", 0.3238, 0.6489, 0.9594], ["La", 0.008, 0.6427, 0.859], ["La", 0.1415, 0.2617, 0.7828], ["La", 0.9339, 0.5945, 0.7175], ["O", 0.1807, 0.161, 0.8261], ["O", 0.8597, 0.9134, 0.659], ["O", 0.3692, 0.7433, 0.8091], ["O", 0.2719, 0.917, 0.7766], ["La", 0.1291, 0.9299, 0.8153], ["La", 0.5985, 0.5048, 0.8708], ["O", 0.0873, 0.0117, 0.6895], ["O", 0.317, 0.4286, 0.8234], ["O", 0.5057, 0.4888, 0.6239]]}, "definitions": "The barrier for holes is the channel's valence edge less the insulator's, and that for electrons is the insulator's conduction edge less the channel's. By our own rule, the glass's valence edge passes over one filled level for every 20 anions, which in oxides usually puts it 0.2 to 0.7 eV under the highest, and with nitrogen can put it further. Its conduction edge passes over up to as many empty levels that are spread over fewer than ten atoms.", "run_times": ["r²SCAN and HSE06 on the channel's crystal (4 atoms): 11 s on 16 vCPUs (Intel Xeon).", "melt, quench and vibrations of the glass with PET-MAD, 6 runs (94 atoms): 1,575 to 2,378 s each on 4 vCPUs (AMD EPYC).", "r²SCAN relaxation of the glass in the DFT code, 6 runs (94 atoms): 323 to 930 s each on 16 vCPUs (Intel Xeon).", "levels of the glass in the DFT code, once with HSE06 and twice with dielectric-dependent PBE0, 6 runs (94 atoms): 277 to 584 s each on 16 vCPUs (AMD EPYC, Intel Xeon).", "melt and quench of the insulator on the channel with PET-MAD, 10 runs (276 atoms): 1,076 to 1,831 s each on 16 vCPUs (AMD EPYC).", "r²SCAN relaxation of the stack in the DFT code, 10 runs (366 atoms): 473 to 1,380 s each on 16 vCPUs (AMD EPYC, Intel Xeon)."]}